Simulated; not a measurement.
{"material": "amorphous SiO₂/largely crystalline HfO₂ with an oxide layer of 50% Mg and 50% Sm", "family": "dipole layers between amorphous silica and largely crystalline hafnia", "design": {"dopant": "Mg", "codopant": "Sm", "share": 50}, "added_cations_1e14_per_cm2": {"Mg": 3.63, "Sm": 3.63}, "method": "Learned potentials made this structure. NEP89 quenched the two films, and PET-MAD relaxed them, and then, with every mass set to 25 u, melted the middle of the stack at 5000 K, held it at 3200 K for 4.5 ps, cooled it to 1400 K in 9 ps and then to 100 K, and relaxed it. r²SCAN in our DFT code at 500 eV (PAW, Γ point, dipole correction) then relaxed it for up to 12 steps, towards 0.12 eV/Å. Atoms tagged 0 stayed where the potentials put them, and those tagged 2 moved as one body. The undoped stacks' and crystalline oxides' values were calculated beforehand in our DFT code, with the same PAW files. A threshold shift is the vacuum step of a blank, which is the same stack with a layer of HfO₂, less this stack's. The learned potential is poor for open 4f shells, so it melted Y in place of Sm, and only the DFT relaxation tells the two apart. There Sm is trivalent, with its 4f electrons held in the core, so their levels are left out of the gap.", "check_against_measurements": "This method missed its check: for six elements, differences between mean shifts were 0.32 V off, where 0.25 was allowed and predicting no change gives 0.44. That supports a large change's direction, and not its size. The other quantities are unchecked. No measured shift was compared for Sm.", "limits": "There is no silicon channel, gate metal or fixed charge, and the layer was put at the interface by hand. The potentials have no explicit long-range electrostatics. PET-MAD's energies favour large dipoles more than r²SCAN's do, so it probably exaggerates differences between layers. The slab's free faces can set its gap. The melt's height is fixed by an assumed volume for each oxide, which the added thickness mostly repeats.", "note": "This is one small glass. Its step scatters from glass to glass by 0.6 to 1.2 V, depending on the layer, so only the mean of many is a prediction. A state's shares are as our DFT code divides it among the atoms, and another division would give other shares.", "caution": "Some of these results are doubtful; see the notes after them.", "zero_of_the_shifts": "The blank only adds HfO₂ to HfO₂, which should shift nothing, yet its vacuum step lies 0.26 ± 0.05 V from that of the stack with no layer, for an unknown cause. So the zero of these shifts is unsure by about that much, and those from the blank were mostly more negative than the measured ones.", "threshold_shift_of_all_cells_V": {"mean": -0.436, "standard_error": 0.072, "cells": 128, "mean_from_the_stack_with_no_layer": -0.172}, "r2SCAN": {"vacuum_step_hafnia_less_silica_eV": -2.073, "slab_gap_eV": 3.71, "highest_filled_state_shares": {"O": 0.94, "Si": 0.04, "Hf": 0.0, "Sm": 0.0, "Mg": 0.01}, "lowest_empty_state_shares": {"O": 0.39, "Si": 0.0, "Hf": 0.61, "Sm": 0.0, "Mg": 0.0}, "threshold_shift_V": 0.377, "largest_force_left_eV_per_angstrom": 0.119, "dopants": {"Mg": {"effective_coordination_number": 4.32, "oxygen_bond_angstrom": 2.027, "share_of_its_oxygens_on_Si": 0.38, "share_of_its_oxygens_on_Hf": 0.81}, "Sm": {"effective_coordination_number": 4.53, "oxygen_bond_angstrom": 2.29, "share_of_its_oxygens_on_Si": 0.47, "share_of_its_oxygens_on_Hf": 0.47}}, "Si_O_Si_bridges": 42, "oxygens_on_one_Si": 12, "O_O_bonds": 0}, "structure_from_the_learned_potentials": {"cell_angstrom": [10.5, 10.5, 29.0], "elements": "O O O O O Si Si O O O O O O O Si O O Si O O O Si Si Si Si O O Si O O O Si O Si O O O O O O O Si O O O Si O Si O O Si Si O O Si O Si O O Si Si O O O Si O Si O O Si O Si O O O O Hf Hf O Hf Hf O O O O O O O O Hf O O Hf Hf O Hf O Hf Hf O O O Hf O Hf Hf O Hf O Hf O O O O Hf O Hf Hf O Hf O Hf O Hf O O O O O O O O O O O O O O O Hf Hf Hf O O O O O O Sm Sm Mg O Sm O Mg O O Mg Sm O Mg O", "tags": "000100001100000111100001011101001111100100100110101111101101001110011110211212212211111222212122211111211222112122121222111211122212112221212112111111111111111111", "positions_angstrom": [[8.595, 2.858, 5.415], [7.49, 2.323, 7.725], [4.572, 2.184, 8.009], [4.256, 3.66, 12.689], [8.938, 7.068, 8.666], [7.246, 3.088, 6.316], [4.482, 1.883, 6.42], [7.182, 4.684, 6.598], [3.786, 0.913, 12.801], [4.161, 0.205, 9.917], [0.291, 10.341, 8.079], [3.583, 8.041, 5.963], [9.866, 8.601, 6.373], [5.073, 6.066, 6.527], [10.054, 2.414, 6.017], [9.94, 4.911, 11.903], [1.917, 4.332, 11.826], [4.702, 1.71, 9.627], [3.514, 2.573, 10.409], [5.875, 2.416, 5.736], [7.478, 7.368, 6.564], [3.532, 6.531, 6.567], [8.811, 2.454, 8.647], [5.644, 7.983, 11.339], [6.568, 6.095, 7.101], [8.891, 3.658, 9.722], [2.259, 8.897, 10.686], [0.912, 2.796, 14.885], [2.935, 6.519, 8.087], [3.534, 5.084, 10.11], [10.207, 0.818, 5.679], [3.209, 9.513, 6.55], [0.598, 9.476, 12.61], [9.527, 9.351, 12.069], [9.054, 8.098, 13.009], [2.783, 8.231, 13.318], [9.005, 1.141, 9.582], [2.65, 5.409, 5.753], [6.499, 6.269, 8.722], [6.104, 1.861, 10.344], [4.184, 0.282, 6.175], [2.167, 3.931, 6.294], [0.956, 5.661, 9.755], [8.343, 9.506, 8.192], [10.048, 2.59, 7.627], [7.661, 6.825, 9.704], [2.081, 2.676, 13.759], [9.527, 10.202, 9.089], [7.891, 5.731, 10.843], [0.786, 3.398, 5.591], [3.385, 3.918, 11.244], [1.732, 8.424, 12.133], [9.718, 9.306, 10.439], [5.542, 6.652, 12.217], [0.865, 5.442, 11.341], [2.064, 4.099, 7.928], [3.533, 9.257, 9.71], [4.58, 8.098, 10.115], [1.741, 9.798, 5.955], [8.532, 4.294, 11.172], [8.673, 8.107, 7.397], [3.147, 9.31, 8.153], [1.014, 6.882, 12.105], [1.355, 6.756, 15.691], [4.911, 10.35, 13.385], [3.262, 2.797, 5.889], [2.335, 5.307, 8.999], [7.095, 8.096, 10.553], [5.404, 9.274, 12.307], [3.629, 2.346, 13.576], [8.726, 0.177, 12.549], [0.245, 10.005, 6.489], [3.955, 2.845, 23.519], [7.25, 5.004, 18.865], [2.123, 7.675, 18.546], [1.513, 2.844, 23.579], [9.224, 1.14, 19.425], [2.662, 4.594, 23.154], [9.163, 8.094, 21.565], [1.309, 9.785, 18.15], [0.074, 6.343, 22.055], [9.203, 9.849, 23.515], [2.167, 9.414, 16.356], [4.783, 6.48, 19.955], [5.452, 1.112, 17.672], [1.798, 4.875, 18.518], [7.95, 10.132, 19.164], [9.203, 2.848, 23.517], [6.761, 2.846, 23.572], [2.661, 1.094, 23.152], [6.442, 1.096, 21.754], [8.129, 1.889, 15.104], [7.908, 4.596, 23.146], [1.421, 2.81, 18.241], [1.513, 9.842, 23.578], [0.076, 2.846, 22.049], [9.165, 1.102, 21.561], [3.949, 1.11, 19.375], [6.387, 9.565, 17.978], [10.389, 9.811, 19.922], [6.443, 3.353, 16.255], [4.275, 2.116, 15.048], [2.662, 8.093, 23.155], [4.862, 8.216, 17.73], [6.242, 1.417, 15.638], [5.324, 6.346, 22.045], [6.438, 4.596, 21.755], [7.909, 8.095, 23.147], [0.109, 1.039, 17.997], [6.131, 3.364, 18.287], [3.915, 1.096, 21.567], [1.596, 3.147, 16.303], [6.762, 6.346, 23.57], [3.955, 9.848, 23.524], [0.845, 6.383, 17.628], [3.913, 8.1, 21.568], [3.817, 8.203, 19.473], [7.912, 1.096, 23.144], [1.19, 1.095, 21.763], [0.077, 9.844, 22.048], [10.007, 6.387, 19.741], [9.086, 4.548, 19.356], [2.797, 2.75, 19.643], [5.324, 2.846, 22.046], [4.766, 4.688, 18.042], [5.352, 2.589, 19.949], [7.219, 10.158, 16.224], [1.188, 4.596, 21.768], [1.515, 6.343, 23.585], [3.958, 6.346, 23.521], [2.646, 1.104, 17.744], [6.763, 9.847, 23.573], [7.955, 5.575, 14.658], [5.208, 9.839, 19.827], [9.16, 4.602, 21.562], [3.911, 4.6, 21.565], [9.203, 6.345, 23.526], [10.402, 2.936, 19.862], [1.19, 8.09, 21.766], [9.054, 8.247, 19.373], [5.324, 9.847, 22.049], [3.109, 7.918, 15.231], [6.215, 0.818, 13.636], [6.44, 8.097, 21.756], [2.659, 9.952, 19.633], [7.765, 3.402, 12.212], [10.242, 8.292, 17.75], [0.319, 1.293, 14.99], [9.862, 6.228, 13.903], [5.821, 5.476, 13.9], [3.522, 4.687, 19.575], [10.369, 4.014, 14.562], [8.578, 3.863, 15.879], [8.177, 2.652, 18.576], [5.88, 6.373, 18.296], [4.373, 9.821, 14.848], [7.362, 7.779, 18.427], [3.082, 0.619, 15.897], [9.107, 0.101, 14.758], [4.53, 6.591, 15.137], [7.25, 1.522, 11.901], [9.806, 4.89, 17.494]]}, "structure_after_r2SCAN": {"cell_angstrom": [10.5, 10.5, 29.0], "elements": "O O O O O Si Si O O O O O O O Si O O Si O O O Si Si Si Si O O Si O O O Si O Si O O O O O O O Si O O O Si O Si O O Si Si O O Si O Si O O Si Si O O O Si O Si O O Si O Si O O O O Hf Hf O Hf Hf O O O O O O O O Hf O O Hf Hf O Hf O Hf Hf O O O Hf O Hf Hf O Hf O Hf O O O O Hf O Hf Hf O Hf O Hf O Hf O O O O O O O O O O O O O O O Hf Hf Hf O O O O O O Sm Sm Mg O Sm O Mg O O Mg Sm O Mg O", "tags": "000100001100000111100001011101001111100100100110101111101101001110011110211212212211111222212122211111211222112122121222111211122212112221212112111111111111111111", "positions_angstrom": [[8.595, 2.858, 5.415], [7.49, 2.323, 7.725], [4.572, 2.184, 8.009], [4.312, 3.687, 12.547], [8.938, 7.068, 8.666], [7.246, 3.088, 6.316], [4.482, 1.883, 6.42], [7.182, 4.684, 6.598], [3.778, 0.914, 12.631], [4.264, 0.225, 9.883], [0.291, 10.341, 8.079], [3.583, 8.041, 5.963], [9.866, 8.601, 6.373], [5.073, 6.066, 6.527], [10.054, 2.414, 6.017], [9.987, 5.022, 11.848], [2.01, 4.529, 11.816], [4.697, 1.764, 9.62], [3.44, 2.587, 10.372], [5.875, 2.416, 5.736], [7.478, 7.368, 6.564], [3.532, 6.531, 6.567], [8.811, 2.454, 8.647], [5.655, 7.963, 11.307], [6.568, 6.095, 7.101], [8.911, 3.652, 9.736], [2.304, 9.009, 10.652], [1.006, 2.984, 14.675], [2.935, 6.519, 8.087], [3.598, 5.092, 10.022], [10.207, 0.818, 5.679], [3.209, 9.513, 6.55], [0.685, 9.638, 12.573], [9.604, 9.541, 12.052], [9.096, 8.412, 13.121], [2.853, 8.332, 13.268], [8.981, 1.135, 9.575], [2.65, 5.409, 5.753], [6.499, 6.269, 8.722], [6.077, 2.016, 10.351], [4.184, 0.282, 6.175], [2.167, 3.931, 6.294], [0.972, 5.723, 9.731], [8.343, 9.506, 8.192], [10.048, 2.59, 7.627], [7.662, 6.827, 9.694], [2.088, 2.67, 13.501], [9.527, 10.202, 9.089], [7.895, 5.744, 10.834], [0.786, 3.398, 5.591], [3.407, 3.972, 11.166], [1.792, 8.553, 12.096], [9.748, 9.327, 10.442], [5.523, 6.642, 12.183], [0.899, 5.571, 11.321], [2.064, 4.099, 7.928], [3.59, 9.299, 9.684], [4.595, 8.108, 10.086], [1.741, 9.798, 5.955], [8.594, 4.344, 11.175], [8.673, 8.107, 7.397], [3.147, 9.31, 8.153], [1.023, 7.043, 12.034], [1.352, 7.041, 15.559], [4.935, 10.414, 13.231], [3.262, 2.797, 5.889], [2.335, 5.307, 8.999], [7.111, 8.099, 10.543], [5.451, 9.268, 12.263], [3.647, 2.375, 13.346], [8.838, 0.392, 12.476], [0.245, 10.005, 6.489], [3.922, 3.262, 23.207], [7.232, 5.35, 18.364], [2.013, 8.082, 18.394], [1.48, 3.261, 23.268], [9.189, 1.54, 19.122], [2.63, 5.01, 22.842], [9.13, 8.51, 21.253], [1.275, 10.199, 17.904], [0.041, 6.76, 21.743], [9.17, 10.265, 23.204], [2.13, 9.688, 16.163], [4.774, 6.858, 19.619], [5.444, 1.439, 17.414], [1.877, 5.296, 18.279], [7.918, 10.522, 18.861], [9.17, 3.265, 23.206], [6.728, 3.262, 23.261], [2.628, 1.51, 22.841], [6.409, 1.513, 21.442], [8.141, 1.944, 14.955], [7.876, 5.012, 22.835], [1.405, 3.253, 17.934], [1.48, 10.259, 23.266], [0.043, 3.262, 21.737], [9.132, 1.519, 21.25], [3.916, 1.498, 19.071], [6.315, 9.886, 17.747], [10.351, 10.222, 19.622], [6.373, 3.605, 15.829], [4.261, 2.226, 14.83], [2.629, 8.509, 22.843], [4.731, 8.598, 17.419], [6.237, 1.578, 15.371], [5.291, 6.763, 21.733], [6.405, 5.013, 21.444], [7.876, 8.511, 22.835], [0.076, 1.468, 17.722], [6.07, 3.696, 17.88], [3.882, 1.513, 21.256], [1.771, 3.496, 16.01], [6.729, 6.763, 23.259], [3.922, 10.265, 23.213], [0.814, 6.742, 17.475], [3.88, 8.516, 21.256], [3.757, 8.577, 19.2], [7.879, 1.513, 22.833], [1.158, 1.511, 21.452], [0.044, 10.26, 21.737], [9.934, 6.782, 19.394], [9.01, 4.922, 19.066], [2.763, 3.13, 19.342], [5.292, 3.262, 21.734], [4.722, 5.021, 17.67], [5.32, 3.029, 19.62], [7.149, 10.311, 16.005], [1.156, 5.013, 21.456], [1.482, 6.76, 23.274], [3.925, 6.763, 23.21], [2.598, 1.447, 17.476], [6.73, 10.263, 23.261], [8.026, 5.772, 14.639], [5.163, 10.214, 19.552], [9.127, 5.018, 21.251], [3.878, 5.016, 21.253], [9.17, 6.762, 23.215], [10.339, 3.338, 19.579], [1.157, 8.507, 21.454], [8.997, 8.666, 19.058], [5.291, 10.263, 21.738], [3.23, 8.167, 15.194], [6.205, 0.931, 13.424], [6.407, 8.513, 21.444], [2.636, 10.35, 19.382], [7.85, 3.473, 12.253], [10.153, 8.728, 17.423], [0.407, 1.51, 14.98], [9.996, 6.484, 13.951], [5.851, 5.479, 13.981], [3.579, 5.039, 19.273], [10.453, 4.166, 14.339], [8.673, 3.926, 15.731], [8.144, 3.014, 18.196], [5.793, 6.726, 17.878], [4.413, 9.982, 14.736], [7.283, 8.134, 18.199], [2.987, 0.868, 15.637], [9.224, 0.093, 14.75], [4.63, 6.824, 15.212], [7.317, 1.636, 11.818], [9.968, 5.085, 17.306]]}, "notes_on_the_results": {"known_limit": "Where our DFT code holds a lanthanide's 4f shell in the core, it uses pslibrary's PAW files with an added f projector. That projector was set by agreement with VASP, so a repeat in VASP isn't wholly independent. "}, "run_times": ["melt and quench of 2 cells with the learned potential PET-MAD, 64 runs (162 atoms): 2,073 to 5,385 s each on 4 vCPUs (AMD EPYC, Intel Xeon).", "r²SCAN relaxation in our DFT code, 128 runs (162 atoms): 126 to 837 s each on 16 vCPUs (AMD EPYC, Intel Xeon).", "HSE06 single point in our DFT code, 4 runs (162 atoms): 454 to 574 s each on 16 vCPUs (AMD EPYC)."]}